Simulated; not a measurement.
{"formula": "AgB4O6F", "space_group": "C2", "property": "relaxed structure and formation energy", "method": {"name": "r²SCAN+rVV10", "program": "dft", "known_error": "On layered crystals in our tests, it missed measured formation enthalpies by 0.08 eV per atom and volumes by 1.9% on average. Its competing phases and elements may have used any of our builds. Put on one zero, their energies agreed within 0.13 meV per atom in nine of ten, but about one magnetic run in fifty ended in another state."}, "notes": ["The hull is built from a list of measured and predicted phases of these elements, in the same method. Most of those were relaxed by a learned potential and then loosely by DFT, which in a few left the potential's cell as it was.", "In our tests the cohesive energies of 22 transition metals missed by 0.4 eV per atom on average, and a compound carries its elements' errors in proportion.", "A label such as B1 counts that element's sites, in the structure's order.", "The formation energy is relative to fcc Ag, α-rhombohedral B, O₂ molecules and F₂ molecules.", "Our list of phases has no other structure of this formula, so none was compared.", "r²SCAN+rVV10 puts Cu's and Ag's filled d levels too high, so such a compound's gap is typically 0.8 to 1.5 eV too narrow, and can close."], "structure": {"cell": {"a": 11.345, "b": 6.531, "c": 7.584, "beta": 108.42}, "sites": [["Ag", "4c", 0.1436, 0, 0.2242], ["B", "4c", 0.0629, 0.3139, 0.8297], ["B", "4c", 0.0999, 0.6663, 0.7857], ["B", "4c", 0.1171, 0.5424, 0.2965], ["B", "4c", 0.1958, 0.0162, 0.8097], ["O", "4c", 0.0231, 0.7056, 0.2695], ["O", "4c", 0.0603, 0.3497, 0.209], ["O", "4c", 0.1015, 0.1134, 0.8569], ["O", "4c", 0.1451, 0.4699, 0.8368], ["O", "4c", 0.1903, 0.8073, 0.7954], ["O", "4c", 0.2113, 0.6216, 0.2229], ["F", "4c", 0.1694, 0.5046, 0.4889]], "relaxed_in": "r²SCAN+rVV10", "before_relaxation": {"source": "a guess, made by putting other elements into another crystal's structure, and relaxing or resizing it with learned potentials", "space_group": "C2", "cell": {"a": 11.499, "b": 6.578, "c": 8.071, "beta": 113.34}, "sites": [["Ag", "4c", 0.1501, 0, 0.2064], ["B", "4c", 0.0537, 0.3111, 0.815], ["B", "4c", 0.0908, 0.6652, 0.7903], ["B", "4c", 0.1276, 0.5458, 0.2815], ["B", "4c", 0.1883, 0.0121, 0.8124], ["O", "4c", 0.0308, 0.7077, 0.2411], ["O", "4c", 0.0678, 0.349, 0.2104], ["O", "4c", 0.0937, 0.1125, 0.8446], ["O", "4c", 0.1335, 0.465, 0.8102], ["O", "4c", 0.1823, 0.8039, 0.8027], ["O", "4c", 0.2154, 0.6134, 0.2041], ["F", "4c", 0.191, 0.5304, 0.4703]]}}, "values": {"formation_energy_eV_per_atom": -2.357, "energy_above_hull_meV_per_atom": 15, "cohesive_energy_eV_per_atom": 6.22, "band_gap_eV": 3.91, "gap_is_direct": true, "least_direct_gap_eV": 3.91, "density_g_per_cm3": 3.32, "volume_Å3_per_atom": 11.11, "magnetic_order": "none", "dimensions_of_bonding": 3, "is_polar": true, "nearest_neighbours_Å": {"B–O": 1.35, "B–F": 1.41, "Ag–O": 2.45}, "neighbours": {"Ag": "7 O at 2.45 to 2.79 Å and 1 F at 2.51 Å", "B1, B2 and B4": "3 O at 1.35 to 1.39 Å", "B3": "1 F at 1.41 Å and 3 O (1 at 1.45, 1 at 1.47 and 1 at 1.48 Å)", "O1, O2, O4 and O6": "2 B at 1.35 to 1.48 Å (119 to 127° apart) and 1 Ag at 2.45 to 2.59 Å", "O3": "2 B at 1.38 Å (129° apart) and 2 Ag at 2.75 and 2.77 Å", "O5": "2 B at 1.36 and 1.37 Å (134° apart) and 1 Ag at 2.79 Å", "F": "1 B at 1.41 Å and 1 Ag at 2.51 Å (B–F–Ag 149°)"}, "shortest_distances_of_other_pairs_Å": {"Ag–B": 3.04, "Ag–Ag": 3.9}, "lowest_mixture_of_other_formulas": [{"formula": "AgB3O5", "space_group": "Pna2_1", "share_of_atoms": 0.562, "formation_energy_eV_per_atom": -2.22, "structure_is_from": "the Materials Project"}, {"formula": "B2O3", "space_group": "Cmc2_1", "share_of_atoms": 0.312, "formation_energy_eV_per_atom": -2.582, "structure_is_from": "the Materials Project"}, {"formula": "AgBF4", "space_group": "Pnma", "share_of_atoms": 0.125, "formation_energy_eV_per_atom": -2.539, "structure_is_from": "the Materials Project"}], "energy_above_that_mixture_meV_per_atom": 15}, "notes_on_the_results": {"notes": ["DFT reaches this structure both by itself and after a learned potential has taken the relaxation's first steps. No distortion of lower symmetry was looked for, except any that an order of spins or orbitals brings, so the crystal may be unstable against one.", "Through its 7 O and 1 F, Ag shares edges with 1 Ag and 3 B, and corners with 9 B. Through its 3 O and 0 to 1 F, each B shares an edge with 0 to 1 Ag, and corners with 1 to 4 Ag and 3 B (B–O–B 119 to 134°).", "No moments survive from a start with parallel spins.", "The band gap is direct, at Γ."]}, "run_times": {"relaxation_and_ground_state": ["The learned potential PET-MAD, first guess at the structure, which DFT may not use (24 atoms): 16 s on 4 vCPUs (AMD EPYC).", "r²SCAN+rVV10 single point, 2 runs (24 atoms, 30 k-points, spin-polarised): 9 to 11 s each on 16 vCPUs (AMD EPYC).", "r²SCAN+rVV10 relaxation, 4 runs (24 atoms): from 9 s (3×3×3 k-mesh, 5 steps) to 16 s (144 k-points, 2 steps) on 16 vCPUs (AMD EPYC), summing to 54 s.", "r²SCAN+rVV10 single point with band energies (24 atoms, 36 k-points, bands at 106 k-points): 19 s on 16 vCPUs (AMD EPYC).", "r²SCAN+rVV10 single point with band energies (24 atoms, 36 k-points, bands at 5 k-points): 16 s on 4 vCPUs (AMD EPYC).", "Together these used 27 vCPU-minutes."]}}